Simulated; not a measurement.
{"formula": "Mn2CoAl3", "space_group": "P4/mmm", "property": "electric field gradients and quadrupole couplings", "method": {"name": "r²SCAN", "program": "dft", "known_error": "In our tests on 74 crystals, none a known magnet or with a U, 83 quadrupole couplings lay typically 10% from the measured ones, but small ones can be far off, and in four salts with nearly degenerate d orbitals Fe's Mössbauer splittings were mostly 1.6 to 3 times too large."}, "notes": ["The gradients are for atoms at rest. Vzz is the tensor's principal value of largest size. A coupling is the size of eQVzz/h, for the isotope's tabulated quadrupole moment Q (Stone, IAEA, INDC(NDS)-0833, 2021). A site's number counts its element's sites in the structure's order.", "The gradients are those of the magnetic state, whose order, uneven filling of the orbitals or slight distortion can give a site a gradient or an asymmetry that the structure's symmetry forbids. Where it makes a site's atoms differ, the largest is given. An NQR line leaves out the hyperfine field of that order, which would split it.", "The remaining notes are on the crystal's structure and ground state.", "r²SCAN puts the magnetic metals Cr, Fe and Co too low in energy beside many of their compounds, so one that has been made can seem unstable, most of all where that element is among its competing phases.", "r²SCAN can give a metal moments that are too large, or that the real one lacks, and can choose the wrong order.", "r²SCAN's large moments on Mn made several metals' volumes over 5% too large in our tests."], "caution": "Some of these results are doubtful; see the notes after them.", "structure": {"cell": {"a": 2.798, "c": 9.961}, "sites": [["Mn", "2g", 0, 0, 0.3206], ["Co", "1a", 0, 0, 0], ["Al", "1d", 0.5, 0.5, 0.5], ["Al", "2h", 0.5, 0.5, 0.1431]], "relaxed_in": "r²SCAN", "starting_structure": "a calculated one from the Alexandria database"}, "values": {"sites": {"Mn": {"Vzz_1e21_V_per_m2": 4.39, "asymmetry": 0.0, "isotope": "55Mn", "quadrupole_coupling_size_MHz": 35.0, "highest_NQR_line_MHz": 10.5}, "Co": {"Vzz_1e21_V_per_m2": 1.59, "asymmetry": 0.0, "isotope": "59Co", "quadrupole_coupling_size_MHz": 16.2, "highest_NQR_line_MHz": 3.46}, "Al1": {"Vzz_1e21_V_per_m2": -0.74, "asymmetry": 0.0, "Vzz_axis": "along c", "isotope": "27Al", "quadrupole_coupling_size_MHz": 2.63, "highest_NQR_line_MHz": 0.79}, "Al2": {"Vzz_1e21_V_per_m2": -0.27, "asymmetry": 0.0, "Vzz_axis": "along c", "isotope": "27Al", "quadrupole_coupling_size_MHz": 0.971, "highest_NQR_line_MHz": 0.291}}}, "ground_state": {"method": "r²SCAN", "program": "dft", "energy_above_hull_meV_per_atom": 14, "magnetic_order": "antiferromagnetic"}, "notes_on_the_results": {"notes": ["By Löwdin's projections, Al1's p orbital along the axis of Vzz holds 0.93 electrons, and the two across it 0.81 each on average; Al2's p orbital along the axis of Vzz holds 0.86 electrons, and the two across it 0.81 each on average. These counts move charge from anions to cations, so they compare only between sites with like neighbours, and to about 0.03 electron. In our tests an imbalance of under 0.2 electron followed the gradient poorly.", "At Mn and Co, a coarser mesh of k-points may change the gradient by up to a quarter, or by 0.04 × 10²¹ V/m² where it is small."]}, "run_times": {"this_property": ["r²SCAN single point with electric field gradients, 2 runs (12 atoms, spin-polarised): 14 s (676 k-points) and 24 s (1,156 k-points) on 16 vCPUs (AMD EPYC).", "r²SCAN single point (12 atoms, 648 k-points, spin-polarised): 21 s on 16 vCPUs (AMD EPYC).", "Together these used 16 vCPU-minutes."]}}